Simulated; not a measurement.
{"formula": "KNa4GaO4", "space_group": "Pbca", "property": "effective masses", "method": {"name": "r²SCAN without spin–orbit coupling or phonons, as the bare bands' conductivity masses, averaged over each edge's carriers at 300 K", "program": "The DFT code and BoltzTraP2 26.3.1", "known_error": "We have no test on bands as narrow as its holes', whose masses depend strongly on the functional, and whose real carriers often hop as small polarons, while in our tests the electrons' masses of 12 semiconductors were 8% off HSE06's."}, "notes": ["A carrier's mass is the harmonic mean over directions.", "The distance to the next band is the least at one k-point, among the states within 0.1 eV of the edge.", "A density-of-states mass gives the effective density of states at 300 K, and can lie under the conductivity mass where a band isn't parabolic.", "Values are capped at 50 mₑ. A heavier mass is only rough, and the interpolation's noise can make it far too light.", "The remaining notes are on the crystal's structure and ground state.", "The gap in r²SCAN is typically 20 to 30% too narrow, by our tests."], "caution": "Some of these results are doubtful; see the notes after them.", "structure": {"cell": {"a": 5.936, "b": 18.667, "c": 10.432}, "sites": [["K", "8c", 0.0902, 0.0036, 0.1559], ["Na", "8c", 0.0674, 0.7484, 0.0744], ["Na", "8c", 0.0774, 0.6778, 0.3249], ["Na", "8c", 0.0964, 0.0668, 0.4436], ["Na", "8c", 0.1084, 0.1444, 0.6959], ["Ga", "8c", 0.2018, 0.1285, 0.9628], ["O", "8c", 0.1113, 0.6253, 0.5366], ["O", "8c", 0.1634, 0.5496, 0.8853], ["O", "8c", 0.201, 0.636, 0.1335], ["O", "8c", 0.2084, 0.7098, 0.8706]], "relaxed_in": "r²SCAN", "starting_structure": "a calculated one from the Materials Project"}, "values": {"electron_mass_mₑ": 0.4, "electron_masses_by_direction_mₑ": {"along c": 0.39, "along a": 0.39, "along b": 0.41}, "electron_density_of_states_mass_mₑ": 0.39, "effective_density_of_conduction_states_at_300_K_per_cm3": 6.1e+18, "conduction_bottom_at": "Γ", "distance_to_the_next_conduction_band_eV": 0.41, "hole_mass_mₑ": "over 50", "hole_masses_by_direction_mₑ": {"along b": 47, "along a": "over 50", "along c": "over 50"}, "hole_density_of_states_mass_mₑ": 31, "effective_density_of_valence_states_at_300_K_per_cm3": 4.4e+21, "valence_top_at": "Γ", "distance_to_the_next_valence_band_eV": 0.0}, "ground_state": {"method": "r²SCAN", "program": "dft", "energy_above_hull_meV_per_atom": 0, "magnetic_order": "none"}, "notes_on_the_results": {"notes": ["Holes, whose edge lies at Γ: 46.7 mₑ along b, 53 along a and 71 along c, with a harmonic mean of 55. Their density-of-states mass, with all bands and valleys, is 31.3 mₑ. Two bands meet at the edge, to within 5 meV.", "The interpolation failed our checks on a uniform k-mesh of 60 points, so these masses are from one of 120, with any finer points near the band edges.", "A check of the slopes at some points suggests that the interpolation makes the holes about 9% too heavy."]}, "run_times": {"this_property": ["r²SCAN single point with band energies, 12 runs (80 atoms, 8 k-points): from 34 s (bands at 18 k-points) to 20 min (bands at 320 k-points) on 16 vCPUs (Intel Xeon), summing to 71 min.", "BoltzTraP2, band interpolation and Boltzmann transport, 2 runs (80 atoms, 48 bands): 14 s (250 irreducible k-points) and 26 s (649 irreducible k-points) on 4 vCPUs (Intel Xeon).", "Together these used 19 vCPU-hours."]}}